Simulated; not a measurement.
{"formula": "NaCHN4·H2O", "space_group": "Pmma", "property": "lattice thermal conductivity", "of": {"temperature_K": 600}, "method": {"name": "the phonons' Boltzmann equation with three-phonon, four-phonon and isotope scattering, and wave-like tunnelling between branches, on forces from r²SCAN+rVV10", "program": "The DFT code, phono3py 4.13 and FourPhonon 1.3, with our own scripts for the force constants", "known_error": "In our tests near 300 K, some in PBEsol, crystals that were too anharmonic for this method or had imaginary modes came out at 0.3 to 4 times the measured value."}, "notes": ["An element's sites are numbered in the order in which the structure lists them.", "Wavevectors q are in the reciprocal axes of the conventional cell.", "The remaining notes are on the crystal's structure and ground state.", "The gap in r²SCAN+rVV10 is typically 20 to 30% too narrow, by our tests."], "caution": "Some of these results are doubtful; see the notes after them.", "values": {"conductivity_W_per_m_K": null}, "structure": {"cell": {"a": 6.236, "b": 5.798, "c": 5.548}, "sites": [["Na", "2a", 0, 0, 0], ["C", "2f", 0.25, 0.5, 0.006], ["O", "2e", 0.25, 0, 0.6819], ["N", "4k", 0.25, 0.31, 0.1411], ["N", "4k", 0.25, 0.3877, 0.3692], ["H", "2f", 0.25, 0.5, 0.8111], ["H", "4k", 0.25, 0.1356, 0.5757]], "relaxed_in": "r²SCAN+rVV10", "starting_structure": "a measured one from the Crystallography Open Database"}, "ground_state": {"method": "r²SCAN+rVV10", "program": "dft", "energy_above_hull_meV_per_atom": 197, "magnetic_order": "none"}, "notes_on_the_results": {"notes": ["The conductivity isn't settled, since the calculation gives its phonons a mean width of 51.5% of their frequencies, counting none as over 100%, which is too wide for the method, whose limit is 8%. That width may be the method's error, since the crystal has stiff bonds, with phonons up to 3451 cm⁻¹, and where such bonds swing, as in a molecular ion, this method can overstate four-phonon scattering. Without four-phonon scattering, whose calculated rates are unsure once they are so high, the mean width would be 4.2%. The fitted force constants give no imaginary phonon.", "Much of the heat would pass by tunnelling between modes, which this method overestimates in a crystal of weakly bound layers, chains or molecules. The solution itself came to 2.38 W/(m K), as a mean over directions. That and the figures below may be far off, and count as no values. In our tests, crystals that were too anharmonic mostly came out at 0.4 to 0.9 times their measured conductivities, but CuI at 4 times. The force constants were fitted to the forces in 70 randomly displaced supercells, with Born charges found by perturbation theory with r²SCAN.", "By direction, the solution came to 0.30 W/(m K) along a, 3.34 along b and 3.48 along c. The lowest isn't settled, since much of it is tunnelling between modes, which this method overestimates across weakly bound layers or chains.", "The heat capacity is 2.89 MJ/(m³ K). In displacements as large as classical thermal motion's, the cubic forces are 18% of the harmonic ones. The strongest bonds set that figure, which says little of a loosely held atom. Over all the modes, most of which carry little heat, the phonons' widths are on average 51.5% of their frequencies, and would be 4.2% without four-phonon scattering. Four-phonon collisions make 70% of the scattering of those that carry the heat.", "Half of the heat is carried by phonons below 48 cm⁻¹, and nine tenths below 183, in a spectrum that reaches 3451 and whose widest gap runs from 1688 to 3222. Half is carried by free paths of over 1.7 nm, in modes that hold 0.56% of the heat capacity. Half is carried by phonons that are faster than 2.6 km/s, and half by those that live longer than 0.50 ps. These medians follow whichever modes still carry the heat, so more scattering can raise them.", "By frequency, in steps of 25 cm⁻¹ from zero, the shares of the heat are 10, 41, 15, 11, 6, 3, 3, 4, 1 and 2%, with 4% above 250. By branch, counted from the lowest at each wavevector, the first 6 carry 31, 26, 12, 3, 5 and 3%, and the other 54 together 20%.", "These are the 8 modes with the largest shares of the heat on this mesh of 343 wavevectors, each with its number of equivalent wavevectors, its frequency, speed and lifetime, and their joint share: branch 2 at q = (0, 1/7, 1/7), ×4, 39 cm⁻¹, 3.1 km/s, 2.4 ps, 5.4%; branch 2 at q = (0, 1/7, 0), ×2, 28 cm⁻¹, 3.6 km/s, 2.5 ps, 4.3%; branch 1 at q = (1/7, 1/7, 0), ×4, 30 cm⁻¹, 3.4 km/s, 1.5 ps, 4.0%; branch 1 at q = (1/7, 0, 1/7), ×4, 31 cm⁻¹, 2.8 km/s, 1.9 ps, 3.5%; branch 1 at q = (1/7, 1/7, 1/7), ×8, 37 cm⁻¹, 3.1 km/s, 0.86 ps, 3.4%; branch 2 at q = (0, 0, 1/7), ×2, 26 cm⁻¹, 2.9 km/s, 2.4 ps, 2.9%; branch 2 at q = (1/7, 1/7, 0), ×4, 35 cm⁻¹, 3.1 km/s, 1.1 ps, 2.5%; branch 1 at q = (0, 1/7, 1/7), ×4, 23 cm⁻¹, 2.4 km/s, 1.8 ps, 2.4%. The modes nearest Γ also stand for the longer waves that the mesh misses, so their shares, and those of the lowest frequencies, depend on the mesh. The four-phonon rates are sampled at random, so the lifetime and share of a mode that is scattered mostly that way can be far off.", "It would be 51% higher without four-phonon scattering, the same with one isotope of each element, and the same by relaxation times. Tunnelling between modes gives 93% of it, or 2.2 W/(m K), which is left out of the shares of the heat above. In grains of 100 nm, whose walls scatter every phonon, it is 2.37 W/(m K), or 100% as much. That includes 2.2 W/(m K) of tunnelling, which was calculated again with the walls' scattering added to the modes' widths. Of the heat in those grains, tunnelling aside, half is carried below 50 cm⁻¹ and nine tenths below 186, and the lowest three branches carry 68%. Tunnelling isn't calculated again for the mean values without four-phonon scattering and with one isotope of each element, but is held at 2.2 W/(m K).", "By the fitted force constants, the lowest optical mode at Γ is 65 cm⁻¹, moving the atoms mostly along a, with 60% of its kinetic energy on N (55% on N2) and 27% on C; and the lowest mode of the waves that double the cell, at q = (0, 0, 1/2), is 22 cm⁻¹, moving the atoms mostly along a, with 26% of its kinetic energy on C, 24% on N (24% on N1), 22% on Na and 21% on O. Under 40 cm⁻¹ the fit can be off by tens of cm⁻¹, and can hide a weak instability. A mode can be low because its atoms are heavy, so these shares needn't show which atom is held most loosely.", "At 600 K its phonons are strongly damped. Heat then also shifts their frequencies, which is left out, and can change the value by a third or more. The widths and the four-phonon share may be too high, and the conductivity too low, since the crystal has stiff bonds, with phonons up to 3451 cm⁻¹, and where such bonds swing, as in a molecular ion, this method can overstate four-phonon scattering. Hydrogen's zero-point motion is large, and its effect on the force constants is left out. In our test, r²SCAN gave LiH 1.5 times its measured conductivity, and NaH 3 times a pressed pellet's.", "Its harmonic spectrum, by frozen waves, leaves it unsettled whether any mode is imaginary. The lowest came out at 17i cm⁻¹ at q = (0, 0, 1/2).", "The remaining notes are on the crystal's structure and ground state.", "Its volume ends 6% smaller than in the measured structure from which it began. The calculation leaves out thermal and zero-point expansion."]}, "run_times": {"this_property": ["Drawing of randomly displaced supercells: 3 s on 4 vCPUs (AMD EPYC).", "r²SCAN+rVV10 single point, 70 runs: from 5 s (100 atoms, 4 k-points) to 11 s (100 atoms, 9 k-points) on 16 vCPUs (AMD EPYC), summing to 9.1 min.", "r²SCAN+rVV10 single point, 4 runs (60 atoms, 4 k-points): 9 to 13 s each on 4 vCPUs (AMD EPYC), summing to 45 s.", "r²SCAN DFPT permittivity and Born charges with their ground state (20 atoms, 48 k-points, further k-points of its own for the field's response): 10 s on 16 vCPUs (AMD EPYC).", "phono3py and FourPhonon, phonon Boltzmann transport with three-phonon scattering and randomly sampled four-phonon processes, after a fit of force constants to given forces (20 atoms, 343 three-phonon q-points): 2.8 min on 16 vCPUs (AMD EPYC).", "Together these used 3.3 vCPU-hours."]}}